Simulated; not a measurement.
{"formula": "TaMo2Se6", "space_group": "C2/m", "property": "relaxed structure and formation energy", "method": {"name": "r²SCAN+rVV10", "program": "dft", "known_error": "On layered crystals in our tests, it missed measured formation enthalpies by 0.08 eV per atom and volumes by 1.9% on average. Its competing phases and elements may have used any of our builds. Put on one zero, their energies agreed within 0.13 meV per atom in nine of ten, but about one magnetic run in fifty ended in another state."}, "notes": ["A learned potential took the relaxation's first steps, and DFT finished it. No distortion of lower symmetry was looked for, except any that an order of spins or orbitals brings, so the crystal may be unstable against one.", "The values with spin–orbit coupling rest on a further run, with no atom moved. All the others leave it out.", "The hull is built from a list of measured and predicted phases of these elements, in the same method. Most of those were relaxed by a learned potential and then loosely by DFT, which in a few left the potential's cell as it was.", "In our tests the cohesive energies of 22 transition metals missed by 0.4 eV per atom on average, and a compound carries its elements' errors in proportion.", "The states at the Fermi level are averaged over about 0.1 eV.", "A label such as Se1 counts that element's sites, in the structure's order.", "The formation energy is relative to bcc Ta, bcc Mo and trigonal Se.", "Our list of phases has no other structure of this formula, so none was compared."], "structure": {"cell": {"a": 16.499, "b": 3.373, "c": 7.627, "beta": 111.48}, "sites": [["Ta", "2a", 0, 0, 0], ["Mo", "4i", 0.3152, 0, 0.622], ["Se", "4i", 0.1668, 0, 0.1012], ["Se", "4i", 0.1618, 0, 0.6013], ["Se", "4i", 0.4926, 0, 0.7419]], "relaxed_in": "r²SCAN+rVV10", "before_relaxation": {"source": "a calculated one from the Alexandria database", "space_group": "C2/m", "cell": {"a": 17.402, "b": 3.379, "c": 8.141, "beta": 115.67}, "sites": [["Ta", "2a", 0, 0, 0], ["Mo", "4i", 0.3161, 0, 0.6237], ["Se", "4i", 0.1636, 0, 0.1099], ["Se", "4i", 0.1665, 0, 0.5911], ["Se", "4i", 0.4892, 0, 0.7506]]}}, "values": {"formation_energy_eV_per_atom": -0.722, "energy_above_hull_meV_per_atom": 97, "cohesive_energy_eV_per_atom": 4.78, "band_gap_eV": 0.0, "states_at_fermi_level_per_eV_per_atom": 0.15, "unenhanced_sommerfeld_coefficient_mJ_per_K2_per_mol_of_atoms": 0.36, "density_g_per_cm3": 7.12, "volume_Å3_per_atom": 21.94, "magnetic_order": "none", "formation_energy_with_spin_orbit_eV_per_atom": -0.721, "band_gap_with_spin_orbit_eV": 0.0, "states_at_fermi_level_with_spin_orbit_per_eV_per_atom": 0.15, "dimensions_of_bonding": 2, "is_polar": false, "nearest_neighbours_Å": {"Mo–Se": 2.48, "Ta–Se": 2.56}, "neighbours": {"Ta": "6 Se (4 at 2.56 and 2 at 2.57 Å) and 2 Ta at 3.37 Å [TaSe₆ octahedron, angles 82 to 98°]", "Mo": "6 Se at 2.48 to 2.73 Å and 4 Mo (2 at 2.83 and 2 at 3.37 Å) [MoSe₆ octahedron, uneven bonds, angles 80 to 111°]", "Se1": "1 Ta at 2.57 Å and 2 Mo at 2.63 Å", "Se2": "3 Mo (1 at 2.48 and 2 at 2.52 Å)", "Se3": "2 Ta at 2.56 Å and 1 Mo at 2.73 Å"}, "shortest_distances_of_other_pairs_Å": {"Ta–Mo": 3.74}, "lowest_mixture_of_other_formulas": [{"formula": "TaMoSe4", "space_group": "Pm", "share_of_atoms": 0.667, "formation_energy_eV_per_atom": -0.851, "structure_is_from": "our own calculations"}, {"formula": "MoSe2", "space_group": "R3m", "share_of_atoms": 0.333, "formation_energy_eV_per_atom": -0.754, "structure_is_from": "the Materials Project"}], "energy_above_that_mixture_meV_per_atom": 97}, "notes_on_the_results": {"notes": ["Through its 6 Se, Ta shares edges with 2 Ta and 4 Mo. Through its 6 Se, Mo shares edges with 2 Ta and 4 Mo.", "The strongest bonds, judged by their lengths, form layers, and the shortest contact between those is Se–Se at 3.74 Å.", "No lower state came from starting with parallel spins."]}, "run_times": {"relaxation_and_ground_state": ["The learned potential PET-MAD, first guess at the structure, which DFT may not use (9 atoms): 13 s on 4 vCPUs (AMD EPYC).", "r²SCAN+rVV10 single point, 2 runs (9 atoms): 18 s (192 k-points, light settings) and 30 s (60 k-points, spin-polarised) on 4 vCPUs (Intel Xeon).", "r²SCAN+rVV10 single point, 2 runs (9 atoms, 192 k-points, spin-polarised, light settings): 7 to 12 s each on 16 vCPUs.", "r²SCAN+rVV10 relaxation, 2 runs (9 atoms): 12 s (192 k-points, 9 steps) and 38 s (450 k-points, 5 steps) on 16 vCPUs.", "r²SCAN+rVV10 single point with band energies (9 atoms, 225 k-points, bands at 386 k-points): 33 s on 16 vCPUs (Intel Xeon).", "r²SCAN+rVV10 single point with density of states (9 atoms, 96 k-points, 768-point k-mesh for the density of states): 8 s on 16 vCPUs (AMD EPYC).", "r²SCAN+rVV10+SOC single point with density of states (9 atoms, 96 k-points, 768-point k-mesh for the density of states): 27 s on 16 vCPUs (AMD EPYC).", "Together these used 41 vCPU-minutes."]}}